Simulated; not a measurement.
{"formula": "La4Rh3", "space_group": "I-43d", "property": "relaxed structure and formation energy", "method": {"name": "r²SCAN", "program": "dft", "known_error": "On alloys and other crystals with few anions or none in our tests, it missed measured formation enthalpies by 0.05 eV per atom and volumes by 1.5% on average. Its competing phases and elements may have used one too. Put on one zero, their energies agreed within 0.13 meV per atom in nine of ten, but about one magnetic run in fifty ended in another state."}, "notes": ["A learned potential took the relaxation's first steps, and DFT finished it. No distortion of lower symmetry was looked for, except any that an order of spins or orbitals brings, so the crystal may be unstable against one.", "The hull is built from a list of measured and predicted phases of these elements, in the same method. Most of those were relaxed by a learned potential and then loosely by DFT, which in a few left the potential's cell as it was.", "In our tests the cohesive energies of 22 transition metals missed by 0.4 eV per atom on average, and a compound carries its elements' errors in proportion.", "The states at the Fermi level are averaged over about 0.1 eV.", "The formation energy is relative to double hcp La and fcc Rh.", "Our list of phases has no other structure of this formula, so none was compared."], "structure": {"cell": {"a": 8.989}, "sites": [["La", "16c", 0.0535, 0.0535, 0.0535], ["Rh", "12a", 0.375, 0, 0.25]], "relaxed_in": "r²SCAN", "before_relaxation": {"source": "a measured one from the Crystallography Open Database", "space_group": "I-43d", "cell": {"a": 8.961}, "sites": [["La", "16c", 0.057, 0.057, 0.057], ["Rh", "12a", 0.375, 0, 0.25]]}}, "values": {"formation_energy_eV_per_atom": -0.736, "energy_above_hull_meV_per_atom": 0, "cohesive_energy_eV_per_atom": 5.31, "band_gap_eV": 0.0, "states_at_fermi_level_per_eV_per_atom": 0.73, "unenhanced_sommerfeld_coefficient_mJ_per_K2_per_mol_of_atoms": 1.72, "density_g_per_cm3": 7.9, "volume_Å3_per_atom": 25.94, "magnetic_order": "none", "dimensions_of_bonding": 3, "is_polar": false, "nearest_neighbours_Å": {"La–Rh": 2.84}, "neighbours": {"La": "6 Rh (3 at 2.84 and 3 at 3.42 Å) and 5 La (3 at 3.66 and 2 at 3.89 Å)", "Rh": "8 La (4 at 2.84 and 4 at 3.42 Å)"}, "lowest_mixture_of_other_formulas": [{"formula": "La5Rh3", "space_group": "P-1", "share_of_atoms": 0.571, "formation_energy_eV_per_atom": -0.67, "structure_is_from": "Alexandria"}, {"formula": "LaRh", "space_group": "P6_3/mmc", "share_of_atoms": 0.429, "formation_energy_eV_per_atom": -0.812, "structure_is_from": "Alexandria"}], "energy_above_that_mixture_meV_per_atom": -5}, "measured": ["Measured at an unlisted temperature: a = 8.961 Å (Palenzona, Journal of Alloys and Compounds 190, 13, 1992; COD 1541074). The relaxed volume is 0.9% larger. In the measured cell, the relaxed fractional coordinates put every atom within 0.06 Å of its measured place.", "Measured: volume 25.70 Å³/atom (diffraction)."], "notes_on_the_results": {"notes": ["The relaxed crystal is itself among the listed phases, one from the Materials Project, and the Materials Project or the COD lists a sample in its space group.", "No lower state came from starting with parallel spins."]}, "run_times": {"relaxation_and_ground_state": ["r²SCAN single point, 5 runs (14 atoms): from 22 s (3×3×3 k-mesh, spin-polarised) to 56 s (7×7×7 k-mesh) on 4 vCPUs, summing to 2.5 min.", "r²SCAN relaxation (14 atoms, 5×5×5 k-mesh, 5 steps): 12 s on 16 vCPUs (AMD EPYC).", "r²SCAN single point with band energies (14 atoms, 5×5×5 k-mesh, bands at 47 k-points): 11 s on 16 vCPUs (AMD EPYC).", "Together these used 16 vCPU-minutes."]}}